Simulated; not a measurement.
{"material": "amorphous SiO₂/largely crystalline HfO₂ with an oxide layer of 75% Li and 25% Eu", "family": "dipole layers between amorphous silica and largely crystalline hafnia", "design": {"dopant": "Li", "codopant": "Eu", "share": 25}, "added_cations_1e14_per_cm2": {"Eu": 1.81, "Li": 5.44}, "method": "Learned potentials made this structure. NEP89 quenched the two films, and PET-MAD relaxed them, and then, with every mass set to 25 u, melted the middle of the stack at 5000 K, held it at 3200 K for 4.5 ps, cooled it to 1400 K in 9 ps and then to 100 K, and relaxed it. r²SCAN in VASP at 420 eV (PAW, Γ point, dipole correction) then relaxed it for up to 12 steps, towards 0.12 eV/Å. Atoms tagged 0 stayed where the potentials put them, and those tagged 2 moved as one body. A threshold shift is the vacuum step of a blank, which is the same stack with a layer of HfO₂, less this stack's. The learned potential is poor for open 4f shells, so it melted Y in place of Eu, and only the DFT relaxation tells the two apart. There Eu is trivalent, with its 4f electrons held in the core, so their levels are left out of the gap. Our DFT code has no PAW file of Eu, Gd or Yb with 4f in the core, so VASP calculated these cells. The undoped ones are our DFT code's.", "check_against_measurements": "This method missed its check: for six elements, differences between mean shifts were 0.32 V off, where 0.25 was allowed and predicting no change gives 0.44. That supports a large change's direction, and not its size. The other quantities are unchecked. No measured shift was compared for Eu. No measured shift was compared for Li.", "limits": "There is no silicon channel, gate metal or fixed charge, and the layer was put at the interface by hand. The potentials have no explicit long-range electrostatics. PET-MAD's energies favour large dipoles more than r²SCAN's do, so it probably exaggerates differences between layers. The slab's free faces can set its gap. The melt's height is fixed by an assumed volume for each oxide, which the added thickness mostly repeats.", "note": "This is one small glass. Its step scatters from glass to glass by 0.6 to 1.2 V, depending on the layer, so only the mean of many is a prediction. A state's shares are of its weight inside VASP's PAW spheres, and another division would give other shares.", "zero_of_the_shifts": "The blank only adds HfO₂ to HfO₂, which should shift nothing, yet its vacuum step lies 0.26 ± 0.05 V from that of the stack with no layer, for an unknown cause. So the zero of these shifts is unsure by about that much, and those from the blank were mostly more negative than the measured ones.", "threshold_shift_of_all_cells_V": {"mean": -0.708, "standard_error": 0.075, "cells": 128, "mean_from_the_stack_with_no_layer": -0.443}, "r2SCAN": {"vacuum_step_hafnia_less_silica_eV": -0.622, "slab_gap_eV": 4.493, "highest_filled_state_shares": {"Si": 0.0, "O": 0.93, "Hf": 0.07, "Li": 0.0, "Eu": 0.0}, "lowest_empty_state_shares": {"Si": 0.0, "O": 0.15, "Hf": 0.84, "Li": 0.0, "Eu": 0.0}, "threshold_shift_V": -0.887, "largest_force_left_eV_per_angstrom": 0.094, "dopants": {"Eu": {"effective_coordination_number": 4.12, "oxygen_bond_angstrom": 2.249, "share_of_its_oxygens_on_Si": 0.43, "share_of_its_oxygens_on_Hf": 0.57}, "Li": {"effective_coordination_number": 3.43, "oxygen_bond_angstrom": 2.005, "share_of_its_oxygens_on_Si": 0.22, "share_of_its_oxygens_on_Hf": 0.89}}, "Si_O_Si_bridges": 42, "oxygens_on_one_Si": 12, "O_O_bonds": 0}, "structure_from_the_learned_potentials": {"cell_angstrom": [10.5, 10.5, 28.0], "elements": "Si O O O O O O Si O Si O O Si O Si Si O O O O O O O Si O Si Si Si O Si O O Si O Si O O O Si Si O O O O O O Si Si O O O O O O Si Si O O O O O Si Si O O O O Si O Si O Si O Hf Hf O Hf Hf Hf O O Hf Hf O O Hf Hf O Hf O O O O O O O Hf O Hf Hf O O O Hf O O O O O O Hf O O Hf O O O Hf O O O Hf O O O Hf O Hf O O O O O O O Hf Hf O Hf Hf O O O O O Li Eu Li O Li Li Li O Eu Li O O O", "tags": "00010101010100010110011010101001110000010110100111100011001011001011111012222121222122121121212221111221221122111111122222211221112121211221211111111111111111", "positions_angstrom": [[4.192, 7.309, 6.286], [10.113, 2.678, 6.962], [5.676, 0.878, 5.164], [4.507, 5.149, 12.203], [7.445, 2.252, 6.67], [5.955, 8.673, 12.658], [2.158, 2.069, 6.441], [6.596, 8.935, 11.217], [2.629, 6.923, 6.059], [1.879, 1.065, 12.298], [1.363, 6.406, 8.387], [2.198, 5.482, 10.719], [7.486, 5.762, 8.621], [6.693, 7.176, 8.508], [5.198, 10.013, 5.983], [8.391, 0.265, 9.845], [8.448, 8.192, 6.42], [7.739, 5.454, 10.216], [0.298, 8.775, 12.45], [10.499, 6.681, 6.019], [5.989, 3.708, 5.296], [3.765, 3.45, 10.173], [1.787, 8.025, 10.414], [3.377, 1.341, 7.236], [2.847, 7.801, 12.839], [1.363, 6.176, 6.759], [2.505, 2.462, 14.852], [5.959, 2.256, 6.047], [7.066, 0.0, 10.832], [1.162, 3.162, 7.122], [6.44, 9.789, 7.005], [9.383, 3.441, 12.933], [1.242, 6.571, 9.974], [8.637, 10.258, 13.48], [8.837, 1.728, 7.267], [5.156, 6.067, 5.927], [8.263, 9.516, 8.823], [6.666, 4.734, 7.667], [5.213, 7.354, 9.124], [9.478, 4.883, 13.596], [4.788, 8.552, 5.38], [5.98, 6.032, 14.417], [4.683, 5.959, 9.79], [4.737, 2.256, 7.147], [9.577, 0.132, 10.933], [1.644, 3.34, 8.678], [6.424, 5.077, 6.073], [9.906, 10.141, 12.48], [4.332, 9.494, 19.161], [6.193, 3.156, 13.058], [0.424, 0.816, 12.978], [8.926, 6.031, 7.937], [8.643, 1.626, 8.875], [3.774, 10.405, 6.653], [7.373, 6.113, 15.374], [8.72, 6.537, 11.09], [4.245, 7.67, 7.884], [7.83, 5.786, 5.572], [5.39, 8.545, 10.181], [1.404, 4.589, 6.436], [3.482, 6.725, 15.413], [1.862, 8.653, 11.907], [8.938, 6.659, 6.427], [8.978, 0.225, 6.655], [2.457, 10.152, 11.77], [2.813, 1.052, 8.734], [10.187, 6.484, 10.437], [2.547, 2.437, 9.675], [1.761, 2.025, 11.008], [3.753, 5.006, 10.762], [7.934, 7.959, 11.069], [8.029, 9.513, 7.212], [9.114, 2.232, 17.838], [9.559, 1.557, 22.409], [4.311, 9.39, 21.308], [0.812, 7.951, 22.832], [6.06, 1.555, 22.41], [4.959, 4.221, 14.122], [9.559, 6.806, 22.408], [7.757, 10.163, 19.115], [2.561, 8.273, 21.016], [7.809, 9.393, 21.311], [2.56, 6.803, 22.405], [6.174, 2.292, 18.062], [0.807, 5.51, 22.775], [0.81, 4.139, 21.306], [4.054, 8.096, 16.916], [7.805, 5.513, 22.781], [2.508, 10.41, 18.632], [0.959, 4.088, 19.266], [7.811, 2.705, 22.835], [0.486, 5.808, 17.449], [6.06, 3.025, 21.02], [1.04, 1.283, 18.409], [7.811, 7.954, 22.836], [4.309, 7.951, 22.834], [7.808, 4.143, 21.309], [8.779, 5.982, 12.582], [9.623, 0.483, 18.642], [4.304, 3.125, 17.401], [0.4, 5.324, 14.186], [2.56, 3.023, 21.014], [4.308, 2.702, 22.834], [5.858, 0.361, 18.689], [7.805, 0.264, 22.784], [9.548, 0.304, 20.824], [9.646, 9.793, 16.976], [4.727, 8.919, 15.1], [0.812, 2.701, 22.833], [2.555, 0.299, 20.823], [2.35, 5.405, 18.683], [5.966, 10.053, 16.927], [7.82, 7.629, 15.42], [1.577, 5.945, 15.65], [0.693, 9.31, 19.108], [2.785, 9.787, 16.806], [7.778, 4.401, 19.067], [0.81, 9.389, 21.307], [9.559, 8.278, 21.02], [6.055, 0.302, 20.824], [0.807, 0.26, 22.777], [4.31, 4.14, 21.307], [2.556, 5.549, 20.822], [8.738, 7.254, 18.402], [7.268, 5.426, 16.865], [6.06, 6.803, 22.408], [6.054, 5.552, 20.822], [7.06, 6.271, 18.714], [2.709, 4.44, 16.954], [3.812, 1.499, 18.557], [4.31, 0.26, 22.779], [5.434, 7.102, 17.925], [6.061, 8.276, 21.02], [5.637, 3.747, 15.975], [9.548, 5.553, 20.823], [4.604, 7.61, 13.746], [7.556, 3.225, 17.031], [9.56, 3.027, 21.02], [2.56, 1.554, 22.407], [0.052, 7.86, 17.635], [4.31, 5.509, 22.778], [3.703, 1.934, 15.837], [2.439, 7.329, 18.003], [0.726, 7.742, 15.794], [8.369, 4.909, 14.83], [4.34, 0.166, 15.77], [7.79, 9.756, 15.712], [9.746, 4.983, 18.905], [4.064, 4.285, 19.126], [1.028, 0.235, 15.935], [2.101, 2.542, 19.282], [0.474, 2.693, 17.202], [1.1, 2.152, 15.515], [7.979, 1.998, 13.488], [6.461, 4.455, 11.639], [2.966, 3.986, 14.403], [2.823, 1.624, 13.457], [7.728, 1.772, 15.564]]}, "structure_after_r2SCAN": {"cell_angstrom": [10.5, 10.5, 28.0], "elements": "Si O O O O O O Si O Si O O Si O Si Si O O O O O O O Si O Si Si Si O Si O O Si O Si O O O Si Si O O O O O O Si Si O O O O O O Si Si O O O O O Si Si O O O O Si O Si O Si O Hf Hf O Hf Hf Hf O O Hf Hf O O Hf Hf O Hf O O O O O O O Hf O Hf Hf O O O Hf O O O O O O Hf O O Hf O O O Hf O O O Hf O O O Hf O Hf O O O O O O O Hf Hf O Hf Hf O O O O O Li Eu Li O Li Li Li O Eu Li O O O", "tags": "00010101010100010110011010101001110000010110100111100011001011001011111012222121222122121121212221111221221122111111122222211221112121211221211111111111111111", "positions_angstrom": [[4.192, 7.309, 6.286], [10.113, 2.678, 6.962], [5.676, 0.878, 5.164], [4.552, 5.124, 12.15], [7.445, 2.252, 6.67], [5.982, 8.708, 12.62], [2.158, 2.069, 6.441], [6.6, 8.964, 11.182], [2.629, 6.923, 6.059], [1.843, 1.129, 12.298], [1.363, 6.406, 8.387], [2.204, 5.505, 10.719], [7.486, 5.762, 8.621], [6.693, 7.176, 8.508], [5.198, 10.013, 5.983], [8.401, 0.267, 9.84], [8.448, 8.192, 6.42], [7.749, 5.461, 10.216], [0.334, 8.792, 12.442], [10.499, 6.681, 6.019], [5.989, 3.708, 5.296], [3.75, 3.443, 10.169], [1.817, 8.059, 10.413], [3.377, 1.341, 7.236], [2.902, 7.824, 12.819], [1.363, 6.176, 6.759], [2.521, 2.729, 14.768], [5.959, 2.256, 6.047], [7.064, 0.026, 10.796], [1.162, 3.162, 7.122], [6.44, 9.789, 7.005], [9.563, 3.57, 12.817], [1.256, 6.604, 9.974], [8.639, 10.255, 13.448], [8.837, 1.728, 7.267], [5.156, 6.067, 5.927], [8.263, 9.516, 8.823], [6.666, 4.734, 7.667], [5.213, 7.354, 9.124], [9.581, 4.987, 13.535], [4.788, 8.552, 5.38], [6.037, 6.062, 14.287], [4.682, 5.951, 9.762], [4.737, 2.256, 7.147], [9.593, 0.12, 10.92], [1.644, 3.34, 8.678], [6.424, 5.077, 6.073], [9.917, 10.133, 12.471], [4.413, 9.702, 19.031], [6.267, 3.198, 13.007], [0.392, 0.849, 12.984], [8.926, 6.031, 7.937], [8.643, 1.626, 8.875], [3.774, 10.405, 6.653], [7.432, 6.17, 15.226], [8.728, 6.578, 11.062], [4.245, 7.67, 7.884], [7.83, 5.786, 5.572], [5.385, 8.565, 10.155], [1.404, 4.589, 6.436], [3.639, 6.922, 15.416], [1.904, 8.689, 11.911], [8.938, 6.659, 6.427], [8.978, 0.225, 6.655], [2.469, 10.209, 11.835], [2.813, 1.052, 8.734], [10.194, 6.526, 10.404], [2.535, 2.432, 9.673], [1.696, 2.023, 10.968], [3.752, 5.004, 10.745], [7.93, 7.985, 11.007], [8.029, 9.513, 7.212], [9.222, 2.411, 17.746], [9.668, 1.771, 22.263], [4.421, 9.605, 21.162], [0.922, 8.166, 22.686], [6.17, 1.77, 22.263], [5.02, 4.238, 14.067], [9.668, 7.021, 22.262], [7.854, 10.366, 18.917], [2.67, 8.488, 20.869], [7.918, 9.608, 21.165], [2.67, 7.017, 22.259], [6.292, 2.464, 17.952], [0.916, 5.725, 22.628], [0.92, 4.354, 21.16], [4.238, 8.399, 16.874], [7.914, 5.727, 22.635], [2.596, 10.63, 18.514], [1.088, 4.313, 19.114], [7.921, 2.92, 22.689], [0.678, 6.023, 17.309], [6.17, 3.24, 20.873], [1.136, 1.491, 18.321], [7.921, 8.169, 22.689], [4.419, 8.166, 22.688], [7.918, 4.357, 21.163], [8.82, 6.086, 12.57], [9.744, 0.665, 18.512], [4.439, 3.334, 17.307], [0.459, 5.501, 14.144], [2.67, 3.238, 20.868], [4.418, 2.916, 22.687], [5.947, 0.572, 18.576], [7.915, 0.478, 22.637], [9.658, 0.518, 20.678], [9.827, 9.979, 16.842], [4.826, 9.101, 14.988], [0.922, 2.916, 22.687], [2.665, 0.513, 20.677], [2.497, 5.63, 18.558], [5.911, 10.155, 16.865], [7.886, 7.684, 15.225], [1.746, 6.097, 15.523], [0.815, 9.519, 18.988], [2.867, 10.026, 16.688], [7.912, 4.607, 18.942], [0.92, 9.604, 21.161], [9.668, 8.492, 20.874], [6.165, 0.517, 20.677], [0.916, 0.475, 22.63], [4.42, 4.355, 21.16], [2.666, 5.763, 20.676], [8.927, 7.434, 18.196], [7.368, 5.58, 16.756], [6.17, 7.018, 22.262], [6.164, 5.766, 20.676], [7.241, 6.479, 18.558], [2.868, 4.639, 16.852], [3.906, 1.711, 18.397], [4.42, 0.475, 22.633], [5.629, 7.345, 17.802], [6.171, 8.491, 20.874], [5.78, 3.917, 15.893], [9.657, 5.767, 20.676], [4.656, 7.689, 13.75], [7.681, 3.397, 16.929], [9.669, 3.242, 20.874], [2.67, 1.768, 22.26], [0.279, 8.067, 17.469], [4.419, 5.724, 22.632], [3.839, 2.245, 15.629], [2.588, 7.57, 17.931], [0.926, 7.911, 15.643], [8.43, 4.92, 14.744], [4.33, 0.38, 15.591], [7.845, 9.812, 15.688], [9.885, 5.251, 18.763], [4.203, 4.498, 19.003], [1.025, 0.497, 15.882], [2.242, 2.762, 19.142], [0.572, 2.996, 17.242], [1.153, 2.432, 15.504], [8.134, 2.088, 13.42], [6.417, 4.475, 11.565], [2.966, 4.249, 14.286], [2.76, 1.826, 13.398], [7.816, 1.885, 15.523]]}, "run_times": ["melt and quench of 2 cells with the learned potential PET-MAD, 64 runs (158 atoms): 2,385 to 8,023 s each on 4 vCPUs (AMD EPYC, Intel Xeon).", "r²SCAN relaxation in VASP, 128 runs (158 atoms): 841 to 3,343 s each on 16 vCPUs (AMD EPYC, Intel Xeon).", "HSE06 single point in VASP, 4 runs (158 atoms): 1,158 to 1,667 s each on 16 vCPUs (AMD EPYC, Intel Xeon)."]}